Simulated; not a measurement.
{"formula": "KOs2O6", "space_group": "Fd-3m", "property": "pair of antisites", "of": {"defect": "K and Os on each other's sites", "charge": 0}, "method": {"name": "r²SCAN supercell, relaxed in a fixed cell", "program": "dft", "known_error": "It wasn't checked against measurement; in our tests larger cells changed it by up to 0.52 eV, and may change it by more where the two atoms aren't neighbours or leave their sites."}, "notes": ["The values leave out spin–orbit coupling.", "The remaining notes are on the crystal's structure and ground state.", "A real form can lie above another if it is made at high pressure or temperature. DFT can also misrank two forms, as r²SCAN puts rutile above anatase, and hcp Co above bcc.", "Without a U, r²SCAN can turn an insulating oxide or halide with moments into a metal.", "The magnetic orders were compared without spin–orbit coupling, which is strong on Os, and can change which is lowest.", "r²SCAN can give a metal moments that are too large, or that the real one lacks, and can choose the wrong order."], "caution": "Some of these results are doubtful; see the notes after them.", "structure": {"origin_choice": 2, "cell": {"a": 10.088}, "sites": [["K", "8a", 0.125, 0.125, 0.125], ["Os", "16d", 0.5, 0.5, 0.5], ["O", "48f", 0.433, 0.125, 0.125]], "relaxed_in": "r²SCAN", "starting_structure": "a measured one from the Crystallography Open Database"}, "values": {"energy_to_exchange_two_nearby_atoms_eV": null}, "ground_state": {"method": "r²SCAN", "program": "dft", "energy_above_hull_meV_per_atom": 20, "magnetic_order": "antiferromagnetic"}, "notes_on_the_results": {"notes": ["Those differ slightly, which adds to the error of any difference between the runs, and can by itself fail a check.", "Its energy isn't settled. Of the 21 atoms over 5.4 Å away, it moves 2 by more than the 0.5 Å that is allowed. The largest such move is O's 0.57 Å, so the supercell may be too small for it, or the crystal unstable. In a supercell of 72 atoms that repeats every 10.1 Å, the calculation gave 5.64 eV for the exchange of K–Os (4.16 Å). The swap is set against the supercell relaxed without it, which lies 0.04 eV above the undistorted crystal. A lone swap's energy in this crystal may be very different, so nothing here counts as a value. A learned potential (PET-OMat) gave DFT its first guess.", "The remaining notes are on the crystal's structure and ground state.", "The crystal lies 20 meV per atom above another structure of this formula, one from the Materials Project in space group P-1.", "In its magnetic order, a distortion shifts atoms by up to 0.09 Å, which is averaged out in the structure that is given.", "Spin–orbit coupling takes the ground state's density of states at the Fermi level from 0.25 to 0.33 per eV per atom."]}, "run_times": {"this_property": ["The learned potential PET-OMat, relaxations of a supercell with an antisite pair (72 atoms, 3 defect positions): 4.2 min on 16 vCPUs (AMD EPYC).", "r²SCAN relaxation in a fixed cell, 2 runs (72 atoms, 16 k-points, spin-polarised): 2.9 h (16 steps) and 3.6 h (23 steps) on 16 vCPUs (Intel Xeon).", "r²SCAN single point, 12 runs (spin-polarised): from 13 s (36 atoms, 32 k-points) to 18 min (72 atoms, 147 k-points) on 16 vCPUs, summing to 40 min.", "r²SCAN relaxation in a fixed cell, 3 runs (72 atoms, 16 k-points, spin-polarised): from 3.6 min (16 steps) to 15 min (31 steps) on 16 vCPUs, summing to 24 min.", "Together these used 122 vCPU-hours.", "Its runs, timed or not, include those on the perfect crystal."]}}